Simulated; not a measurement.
{"formula": "CsU2O6", "space_group": "Imma", "property": "relaxed structure and formation energy", "method": {"name": "r²SCAN+U (U = 1 eV on uranium)", "program": "dft", "known_error": "On oxides and halides of Ce and uranium in our tests, it missed measured formation enthalpies by 0.04 eV per atom on average."}, "notes": ["A learned potential took the relaxation's first steps, and DFT finished it. No distortion of lower symmetry was looked for, except any that an order of spins or orbitals brings, so the crystal may be unstable against one.", "The values with spin–orbit coupling rest on a further run, with no atom moved and the spins started along c. All the others leave it out.", "The hull is built from a list of measured and predicted phases of these elements, in the same method. Most of those were relaxed by a learned potential and then loosely by DFT, which in a few left the potential's cell as it was.", "The energies of the metals with a U, and of O₂, F₂ and Cl₂, each have a shift that is fitted to measured formation enthalpies.", "A label such as U1 counts that element's sites, in the structure's order.", "The formation energy is relative to bcc Cs, uranium's fitted energy and O₂'s fitted energy.", "The moments on uranium are the spins alone, without the orbital moment, which opposes the spin and is usually as large or larger. The real moments on uranium, and their order, may be quite different, or they may vanish.", "Uranium has no stable isotope, so this crystal is radioactive.", "The formation energy isn't corrected for spin–orbit coupling.", "In our tests on UO₂, CeO₂ and CeF₃, the gap in r²SCAN+U was about 1 to 3 eV too narrow (against the measured gaps in Chen and Kaltsoyannis, J. Phys. Chem. C 126, 11426, 2022; Lukens et al., Chemical Science, 2023; and Itoh et al., Journal of Luminescence, 2009).", "With spin–orbit coupling a gap in r²SCAN+U is usually too narrow, so it needn't be nearer the real one than the gap without.", "r²SCAN+U can choose the wrong magnetic order, or give one to a crystal that really has none.", "With a U, an order of the f orbitals can distort a crystal far more than it really does."], "caution": "Some of these results are doubtful; see the notes after them.", "structure": {"cell": {"a": 7.88, "b": 7.985, "c": 11.211}, "sites": [["Cs", "4e", 0, 0.25, 0.6226], ["U", "4a", 0, 0, 0], ["U", "4c", 0.25, 0.25, 0.25], ["O", "4e", 0, 0.25, 0.318], ["O", "4e", 0, 0.25, 0.9383], ["O", "16j", 0.1863, 0.0556, 0.1228]], "relaxed_in": "r²SCAN+U (U = 1 eV on uranium)", "before_relaxation": {"source": "a calculated one from the Materials Project", "space_group": "Fd-3m", "origin_choice": 2, "cell": {"a": 11.117}, "sites": [["Cs", "8a", 0.125, 0.125, 0.125], ["U", "16d", 0.5, 0.5, 0.5], ["O", "48f", 0.4339, 0.125, 0.125]]}}, "values": {"formation_energy_eV_per_atom": -3.194, "energy_above_hull_meV_per_atom": 0, "band_gap_eV": 1.46, "gap_is_direct": true, "least_direct_gap_eV": 1.46, "density_g_per_cm3": 6.64, "volume_Å3_per_atom": 19.59, "magnetic_order": "antiferromagnetic", "kind_of_order_is_decided_in_this_method": true, "net_moment_μB_per_formula_unit": 0.0, "band_gap_with_spin_orbit_eV": 1.13, "dimensions_of_bonding": 3, "is_polar": false, "nearest_neighbours_Å": {"U–O": 2.06, "Cs–O": 3.41}, "neighbours": {"Cs": "18 O (6 at 3.41 to 3.54 and 12 at 4.00 to 4.05 Å)", "U1": "6 O (4 at 2.06 and 2 at 2.11 Å) [UO₆ octahedron]", "U2": "6 O (2 at 2.11 and 4 at 2.17 Å) [UO₆ octahedron]", "O1": "2 U at 2.11 Å (138° apart) and 3 Cs (1 at 3.41 and 2 at 4.05 Å)", "O2": "2 U at 2.11 Å (142° apart) and 3 Cs (1 at 3.54 and 2 at 4.00 Å)", "O3": "2 U at 2.06 and 2.17 Å (139° apart) and 3 Cs (1 at 3.47, 1 at 4.01 and 1 at 4.03 Å)"}, "shortest_distances_of_other_pairs_Å": {"U–U": 3.94}, "lowest_mixture_of_other_formulas": [{"formula": "Cs2U2O7", "space_group": "Imma", "share_of_atoms": 0.611, "formation_energy_eV_per_atom": -2.987, "structure_is_by_analogy": true}, {"formula": "U2O5", "space_group": "C2/c", "share_of_atoms": 0.389, "formation_energy_eV_per_atom": -3.477, "structure_is_by_analogy": true}], "energy_above_that_mixture_meV_per_atom": -16}, "measured": ["Measured on Cs2U4O12 (α, rhombohedral): density 7.107 g/cm³ (single crystal, calculated from X-ray cell, X-ray diffraction).", "Measured on Cs2U4O12 (α): formation enthalpy -5571.8 kJ/mol (298.15 K, solution calorimetry cycle).", "Measured on Cs2U4O12 (phase not stated): formation enthalpy -5571.8 kJ/mol (298.15 K).", "Measured on CsU2O6 (R-3): volume 18.29 Å³/atom (diffraction)."], "notes_on_the_results": {"notes": ["The crystal's relaxation began in space group Fd-3m with 18 atoms in the primitive cell, and didn't keep that symmetry.", "Through its 6 O, each U shares corners with 6 U (U–O–U 138 to 142°). That count leaves out Cs.", "Another structure of this formula, one from the Materials Project in space group P-1, lies 1 meV per atom below the crystal, which counts as a tie, and its volume is about 5% smaller.", "Occupations of the f shells' natural orbitals, out of 1 for each spin, with U = 1 eV on uranium: U2, majority 0.99, 0.25, 0.21, 0.20, 0.08 × 2, 0.07 and minority 0.19, 0.16 × 2, 0.08, 0.07 × 2, 0.00; U1, 0.30, 0.29, 0.25, 0.14, 0.13 × 2, 0.00 in both spins. These 5f orbitals are found without spin–orbit coupling, which would mix them, so the real states are combinations of them.", "The electrons with a U may settle in several states, and this is the lowest that a search found in this cell. The orbitals with a U have less symmetry than the starting structure, and the atoms were free to follow.", "The band gap is direct, at the zone-boundary point k = (0.5, 0, 0.5). The conduction bands are as low at Γ, to within 0.01 eV. Here k is in the reciprocal axes of the conventional cell."]}, "run_times": {"relaxation_and_ground_state": ["r²SCAN+U single point, 11 runs (18 atoms): from 20 s (3×3×3 k-mesh, light settings) to 44 s (3×3×3 k-mesh, spin-polarised) on 4 vCPUs (AMD EPYC), summing to 6.2 min.", "r²SCAN+U single point, 7 runs (spin-polarised): from 43 s to 69 s (both of those: 36 atoms, 16 k-points, light settings) on 16 vCPUs (AMD EPYC), summing to 6.1 min.", "r²SCAN+U search for the lowest filling of the orbitals, 3 runs (18 atoms, 2×2×2 k-mesh, spin-polarised, light settings): 26 s to 6.0 min each on 4 vCPUs (AMD EPYC), summing to 9.1 min.", "r²SCAN+U relaxation, 2 runs (18 atoms, spin-polarised): 36 s (3×3×3 k-mesh, 4 steps) and 2.5 min (4×4×4 k-mesh, 7 steps) on 16 vCPUs (AMD EPYC).", "r²SCAN+U single point with band energies, 3 runs (18 atoms, spin-polarised): from 19 s (16 k-points, bands at 13 k-points) to 61 s (5×5×5 k-mesh, bands at 54 k-points) on 16 vCPUs (AMD EPYC), summing to 2.3 min.", "r²SCAN+U+SOC single point with band energies, 2 runs (18 atoms, 16 k-points): 90 s (bands at 13 k-points) and 8.3 min (with a search for the band edges over many further k-points) on 16 vCPUs (AMD EPYC).", "Together these used 6.7 vCPU-hours."]}}